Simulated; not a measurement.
{"formula": "YbMgF4", "space_group": "C2/c", "property": "relaxed structure and formation energy", "method": {"name": "r²SCAN", "program": "our DFT code", "known_error": "On oxides and halides in our tests, it missed measured formation enthalpies by 0.07 eV per atom and volumes by 1% on average. Its competing phases and elements may have used any of our builds. Put on one zero, their energies agreed within 0.13 meV per atom in nine of ten, but about one magnetic run in fifty ended in another state."}, "notes": ["A learned potential took the relaxation's first steps, and DFT finished it. No distortion of lower symmetry was looked for, except any that an order of spins or orbitals brings, so the crystal may be unstable against one.", "The hull is built from a list of measured and predicted phases of these elements, in the same method. Most of those were relaxed by a learned potential and then loosely by DFT, which in a few left the potential's cell as it was.", "A label such as F1 counts that element's sites, in the structure's order.", "The formation energy is relative to fcc Yb, hcp Mg and F₂ molecules.", "r²SCAN binds trivalent Yb too weakly, by about 0.6 eV for each Yb atom beyond its usual error, and divalent YbCl₂ by 0.4, in our tests against measurement."], "caution": "Some of these results are doubtful; see the notes after them.", "structure": {"cell": {"a": 6.99, "b": 10.972, "c": 5.112, "beta": 129.05}, "sites": [["Yb", "4e", 0, 0.1363, 0.25], ["Mg", "4e", 0, 0.5873, 0.25], ["F", "8f", 0.1462, 0.2917, 0.6489], ["F", "8f", 0.2321, 0.471, 0.229]], "relaxed_in": "r²SCAN", "before_relaxation": {"source": "a calculated one from the Alexandria database", "space_group": "C2/c", "cell": {"a": 7.121, "b": 11.199, "c": 5.192, "beta": 129.25}, "sites": [["Yb", "4e", 0, 0.1376, 0.25], ["Mg", "4e", 0, 0.5874, 0.25], ["F", "8f", 0.1469, 0.2929, 0.6493], ["F", "8f", 0.2328, 0.4707, 0.229]]}}, "values": {"formation_energy_eV_per_atom": -3.889, "energy_above_hull_meV_per_atom": 42, "cohesive_energy_eV_per_atom": 5.1, "band_gap_eV": 0.0, "states_at_fermi_level_per_eV_per_atom": 0.25, "unenhanced_sommerfeld_coefficient_mJ_per_K2_per_mol_of_atoms": 0.59, "density_g_per_cm3": 5.96, "volume_Å3_per_atom": 12.69, "magnetic_order": "none", "formation_energy_with_spin_orbit_eV_per_atom": -3.871, "band_gap_with_spin_orbit_eV": 0.0, "states_at_fermi_level_with_spin_orbit_per_eV_per_atom": null, "dimensions_of_bonding": 3, "is_polar": false, "nearest_neighbours_Å": {"Mg–F": 1.93, "Yb–F": 2.32}, "neighbours": {"Yb": "8 F at 2.32 to 2.56 Å", "Mg": "6 F (2 at 1.93, 2 at 2.01 and 2 at 2.12 Å)", "F1": "1 Mg at 1.93 Å and 2 Yb at 2.32 and 2.34 Å", "F2": "2 Mg at 2.01 and 2.12 Å (101° apart) and 2 Yb at 2.39 and 2.56 Å"}, "shortest_distances_of_other_pairs_Å": {"Mg–Mg": 3.19, "Yb–Mg": 3.54, "Yb–Yb": 3.7}, "lowest_mixture_of_other_formulas": [{"formula": "MgF2", "space_group": "P4_2/mnm", "share_of_atoms": 0.5, "formation_energy_eV_per_atom": -3.835, "structure_is_from": "the Materials Project"}, {"formula": "YbF2", "space_group": "Fm-3m", "share_of_atoms": 0.5, "formation_energy_eV_per_atom": -4.026, "structure_is_by_analogy": true}], "energy_above_that_mixture_meV_per_atom": 42}, "notes_on_the_results": {"notes": ["The values with spin–orbit coupling rest on a further run, with no atom moved. All the others leave it out. In our tests on six compounds, our DFT code and VASP differed by 0.01 eV per atom on average in the coupling's effect on the formation energy. The states vary steeply with energy near the Fermi level, so their average can be far from the density at that level itself.", "The states at the Fermi level are averaged over about 0.1 eV. Its bands overlap so little that this average may be what gives it most of them, so they and the Sommerfeld coefficient are only rough.", "Through its 8 F, Yb shares edges with 4 Yb and 4 Mg, and corners with 4 Mg. Through its 6 F, Mg shares edges with 4 Yb and 2 Mg, and corners with 4 Yb.", "Another structure of this formula, one built by analogy with a form of YbBeF₄, in space group P2_1/c, lies 50 meV per atom above the crystal.", "No moments survive from a start with parallel spins.", "Any gap is under 0.05 eV, as the valence and conduction bands touch or nearly do. r²SCAN puts ytterbium's filled 4f states too high, which often closes a gap. In that functional the crystal's electrons nearly fill whole bands, so the real one may well be a semiconductor.", "With spin–orbit coupling it has no gap, as the valence and conduction bands touch. Without it there is none, as they touch."]}, "run_times": {"relaxation_and_ground_state": ["The learned potential PET-MAD, first guess at the structure, which DFT may not use (12 atoms): 8 s on 4 vCPUs (AMD EPYC).", "Our DFT code, r²SCAN single point, 3 runs (12 atoms): from 11 s (150 k-points, light settings) to 17 s (150 k-points, spin-polarised, light settings) on 4 vCPUs (Intel Xeon), summing to 45 s.", "Our DFT code, r²SCAN single point (12 atoms, 540 k-points): 6 s on 16 vCPUs (AMD EPYC).", "Our DFT code, r²SCAN relaxation (12 atoms, 224 k-points, 6 steps): 6 s on 16 vCPUs (AMD EPYC).", "Our DFT code, r²SCAN single point with band energies, 4 runs (12 atoms, 288 k-points): from 15 s (bands at 384 k-points) to 23 s (bands at 694 k-points) on 16 vCPUs (Intel Xeon), summing to 69 s.", "Our DFT code, r²SCAN single point with density of states (12 atoms, 150 k-points, 1,200-point k-mesh for the density of states): 16 s on 16 vCPUs (Intel Xeon).", "Our DFT code, r²SCAN+SOC single point with density of states (12 atoms, 150 k-points, 1,200-point k-mesh for the density of states): 64 s on 16 vCPUs (Intel Xeon).", "Our DFT code, r²SCAN+SOC single point with band energies (12 atoms, 150 k-points, bands at 14 k-points): 13 s on 16 vCPUs (Intel Xeon).", "Together these used 50 vCPU-minutes."]}}